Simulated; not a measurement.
{"formula": "La", "space_group": "P6/mmm", "property": "electric field gradients and quadrupole couplings", "method": {"name": "r²SCAN", "program": "dft", "known_error": "In our tests on 74 crystals, 83 quadrupole couplings of various elements lay typically 10% from the measured ones, and within 25% four times in five, though small ones can be far off."}, "notes": ["The gradients are for atoms at rest. Vzz is the tensor's principal value of largest size. A coupling is the size of eQVzz/h, for the isotope's tabulated quadrupole moment Q (Stone, IAEA, INDC(NDS)-0833, 2021). A site's number counts its element's sites in the structure's order."], "values": {"sites": {"La1": {"Vzz_1e21_V_per_m2": 6.64, "asymmetry": 0.0, "Vzz_axis": "along c (towards a neighbouring La)", "isotope": "139La", "quadrupole_coupling_size_MHz": 33.1, "highest_NQR_line_MHz": 7.09}, "La2": {"Vzz_1e21_V_per_m2": -0.92, "asymmetry": 0.0, "Vzz_axis": "along c (towards a neighbouring La)", "isotope": "139La", "quadrupole_coupling_size_MHz": 4.58, "highest_NQR_line_MHz": 0.981}}}, "structure": {"cell": {"a": 5.973, "c": 3.619}, "sites": [["La", "1a", 0, 0, 0], ["La", "2d", "1/3", "2/3", 0.5]], "relaxed_in": "r²SCAN", "starting_structure": "a calculated one from the Alexandria database"}, "ground_state": {"method": "r²SCAN", "program": "dft", "energy_above_hull_meV_per_atom": 12, "magnetic_order": "none"}, "notes_on_the_results": {"notes": ["The remaining notes are on the crystal's structure and ground state.", "Another structure of this formula, a measured one (COD 9008525) in space group P6_3/mmc, lies 12 meV per atom below the crystal."]}, "run_times": {"this_property": ["r²SCAN single point with electric field gradients (3 atoms, 11,191 k-points): 11 s on 16 vCPUs (AMD EPYC).", "r²SCAN single point with electric field gradients (3 atoms, 4,508 k-points): 17 s on 4 vCPUs (AMD EPYC).", "Together these used 4.1 vCPU-minutes."]}}